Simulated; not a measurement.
{"formula": "CsNpO4", "space_group": "P4/mmm", "property": "Mössbauer parameters", "of": {"nucleus": "237Np"}, "method": {"name": "r²SCAN", "program": "dft", "known_error": "In our tests its isomer shifts missed 6 measured ones by 6 mm/s on average, of a range of 92."}, "notes": ["The parameters are for atoms at rest. They are calculated with harder PAW data than usual. Velocities are for the γ ray of 59.54 keV. The coupling is eQVzz, for the ground level's tabulated quadrupole moment Q of +3886 mb (Stone, IAEA, INDC(NDS)-0833, 2021).", "The isomer shift is against NpAl₂, from the density at the nucleus by a straight line that is fitted to the measured shifts of 6 sites. So few sites, of which only one is in a metal, make the known error itself unsure. The one of Np(VI) was missed by 16 mm/s when it was left out of the fit. We haven't compared this nucleus's calculated couplings with measured ones.", "Spin–orbit coupling is left out, which can move the gradients at and beside Np. In our tests it moved some heavy elements' by next to nothing, and Bi's in Bi₂Se₃ by over half.", "The remaining notes are on the crystal's structure and ground state.", "Where empty 5f levels set the gap, that in r²SCAN can be far narrower than a hybrid functional's, and we haven't tested it against measurement.", "With spin–orbit coupling a gap in r²SCAN is usually too narrow, so it needn't be nearer the real one than the gap without."], "values": {"sites": {"Np": {"isomer_shift_mm_per_s": -80, "quadrupole_coupling_mm_per_s": 213.34, "Vzz_1e21_V_per_m2": 109, "asymmetry": 0, "Vzz_axis": "along c (towards a neighbouring O)"}}}, "structure": {"cell": {"a": 4.209, "c": 6.45}, "sites": [["Cs", "1a", 0, 0, 0], ["Np", "1d", 0.5, 0.5, 0.5], ["O", "2e", 0, 0.5, 0.5], ["O", "2h", 0.5, 0.5, 0.217]], "relaxed_in": "r²SCAN", "starting_structure": "a calculated one from the Alexandria database"}, "ground_state": {"method": "r²SCAN", "program": "dft", "energy_above_hull_meV_per_atom": 26, "magnetic_order": "none"}, "notes_on_the_results": {"notes": ["The remaining notes are on the crystal's structure and ground state.", "The crystal lies 26 meV per atom above another structure of this formula, one built by analogy with a form of BaNpO₄, in space group P2_1/c."]}, "run_times": {"this_property": ["r²SCAN single point with electric field gradients (6 atoms, 384 k-points, 800 eV cutoff): 64 s on 4 vCPUs (Intel Xeon)."]}}